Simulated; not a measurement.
{"material": "amorphous Ca₂Y₂O₅ on GaN", "family": "amorphous insulators on GaN and silicon carbide", "design": {"channel": "GaN", "host": "Y", "guest": "Ca", "share": 0.5, "nitrogen": 0}, "what": "one cell of amorphous Ca₂Y₂O₅", "formula": "Ca24Y24O60", "method": "Quenched from the melt with the learned potential PET-MAD, which also gave the vibrations, and relaxed with its cell in r²SCAN (our DFT code). The gap with vibrations is from one snapshot, so its difference from the gap at rest is noisy. A gap is at Γ. It passes over one filled level for every 20 anions, and up to as many empty ones that are spread over fewer than ten atoms. The optical permittivity is from r²SCAN in VASP.", "check_against_measurements": {"summary": "Barriers for holes were compared with 18 photoemission values from three groups, mostly of simple oxides on GaN. A change of insulator within one group's values was 0.63 eV off, against 1.03 eV for predicting no change, but among the metal oxides alone it was hardly better than predicting no change. Barriers for electrons failed the same check (1.6 eV off, no better than no change), and oxynitrides, the interface's own dipole and the other properties are unchecked.", "properties": {"barrier for holes": {"bar": "missed, with an error in a change of 0.63 eV, where 0.5 was allowed and predicting no change gives 1.03", "least_change_taken_as_resolved": "0.65 eV"}}, "failed": {"barrier for electrons": "an error in a change of 1.63 eV, against a bar of 0.50 and 1.60 for predicting no change"}}, "known_limit": "Against 12 measured cases on GaN and SiC, ten of this method's conduction edges were within about 0.8 eV, as often high as low. MgO's was about 3 eV too low, and that of an oxide of Al and Ti 1.5 eV too high. So a change in the barrier for electrons between insulators was no better than predicting none.", "caveats": ["By our own rule, a cell is partly crystallised if its cations' strongest Bragg peak is over half a perfect crystal's. Glassy ones have 0.15 to 0.4 of it, and some lie between.", "The hybrid's gaps of these glasses can miss those of real films by about 2 eV either way. Silica's is 9.9 eV against a measured 8.9 (Afanas'ev and Stesmans, 2000), and MgO's barriers on GaN are 2.3 eV for holes and 0.1 for electrons, against a measured 1.2 and 2.8 (Supardan and colleagues, 2019)."], "quench_ps": 13.8, "partly_crystallised": false, "density_g_cm3": 3.725, "optical_permittivity_zz": 3.398, "gap_ev": {"r2scan": 3.16, "hse06": 4.109, "dielectric_dependent_pbe0": 5.207, "dielectric_dependent_pbe0_with_vibrations": 5.019}, "cations": {"Ca": {"anions_around": 5.417, "median_bond_angstrom": 2.35}, "Y": {"anions_around": 5.375, "median_bond_angstrom": 2.256}}, "largest_force_left_ev_angstrom": 0.039, "structure_from_learned_potential": {"lattice_angstrom": [[12.176, 0.0, 0.0], [0.0, 12.176, 0.0], [0.0, 0.0, 12.176]], "sites_fractional": [["O", 0.978, 0.7046, 0.7362], ["O", 0.4854, 0.1052, 0.9773], ["O", 0.0648, 0.4466, 0.6448], ["Y", 0.321, 0.7928, 0.661], ["O", 0.3666, 0.6156, 0.0961], ["O", 0.3599, 0.2505, 0.737], ["Y", 0.7974, 0.7356, 0.1242], ["Y", 0.3901, 0.2441, 0.9148], ["Ca", 0.1202, 0.5957, 0.742], ["O", 0.6693, 0.935, 0.9161], ["Ca", 0.3946, 0.4294, 0.6377], ["O", 0.7935, 0.9457, 0.5009], ["O", 0.8601, 0.1536, 0.3699], ["Y", 0.8352, 0.3336, 0.4038], ["Y", 0.1268, 0.0261, 0.2852], ["O", 0.2397, 0.4011, 0.4911], ["Ca", 0.2467, 0.2097, 0.1409], ["Y", 0.9513, 0.3666, 0.7556], ["O", 0.2157, 0.798, 0.0439], ["O", 0.4752, 0.3393, 0.4958], ["Ca", 0.2278, 0.0289, 0.539], ["Ca", 0.0317, 0.5807, 0.5104], ["Ca", 0.475, 0.7776, 0.4468], ["Y", 0.1901, 0.6871, 0.1856], ["O", 0.5843, 0.0683, 0.6876], ["O", 0.8441, 0.3581, 0.2161], ["Ca", 0.1563, 0.4299, 0.296], ["O", 0.5438, 0.6337, 0.3444], ["O", 0.4972, 0.8417, 0.6997], ["O", 0.2219, 0.9566, 0.7091], ["Ca", 0.5619, 0.2243, 0.1222], ["O", 0.7312, 0.7116, 0.7657], ["O", 0.7058, 0.4521, 0.4495], ["O", 0.6192, 0.7583, 0.1045], ["Y", 0.5226, 0.9838, 0.8385], ["O", 0.5169, 0.3586, 0.9856], ["Ca", 0.8407, 0.9152, 0.8579], ["O", 0.4959, 0.6314, 0.8579], ["O", 0.1764, 0.6916, 0.573], ["Ca", 0.96, 0.5612, 0.2608], ["O", 0.4115, 0.6367, 0.5805], ["O", 0.9311, 0.9307, 0.6935], ["O", 0.2859, 0.3591, 0.0196], ["Y", 0.5419, 0.4565, 0.3704], ["Ca", 0.4721, 0.1781, 0.5999], ["Ca", 0.2996, 0.5761, 0.4393], ["Ca", 0.6122, 0.4782, 0.8732], ["O", 0.1154, 0.5193, 0.1411], ["O", 0.2291, 0.7287, 0.8042], ["O", 0.1544, 0.2349, 0.322], ["Y", 0.4097, 0.4414, 0.1214], ["O", 0.5655, 0.9625, 0.4256], ["Ca", 0.7106, 0.396, 0.6295], ["Y", 0.4467, 0.0428, 0.3036], ["O", 0.0698, 0.2718, 0.0866], ["O", 0.0161, 0.4999, 0.874], ["Y", 0.3475, 0.7123, 0.937], ["Y", 0.1832, 0.7941, 0.4226], ["O", 0.9931, 0.4182, 0.3944], ["O", 0.5773, 0.4096, 0.2029], ["Y", 0.8627, 0.6194, 0.8575], ["Y", 0.0632, 0.1231, 0.9781], ["Ca", 0.191, 0.15, 0.7576], ["Ca", 0.9424, 0.0525, 0.5516], ["O", 0.3211, 0.8725, 0.4999], ["O", 0.3558, 0.4518, 0.2979], ["O", 0.9015, 0.6922, 0.4511], ["O", 0.5623, 0.4731, 0.6943], ["O", 0.3234, 0.7231, 0.3182], ["Y", 0.3343, 0.2811, 0.3869], ["O", 0.368, 0.1219, 0.4581], ["Ca", 0.941, 0.8302, 0.3347], ["Y", 0.7349, 0.0166, 0.3421], ["O", 0.4434, 0.8582, 0.9477], ["O", 0.7915, 0.8869, 0.2351], ["Y", 0.4734, 0.7218, 0.2005], ["O", 0.9718, 0.7206, 0.1801], ["O", 0.8818, 0.3052, 0.5837], ["O", 0.7938, 0.4498, 0.7837], ["Y", 0.1124, 0.4143, 0.0003], ["Y", 0.7308, 0.4659, 0.1365], ["O", 0.6116, 0.0843, 0.2253], ["O", 0.456, 0.8987, 0.1973], ["Ca", 0.9645, 0.2186, 0.2217], ["O", 0.106, 0.1592, 0.5958], ["Y", 0.5665, 0.6606, 0.6829], ["O", 0.0494, 0.2451, 0.8462], ["O", 0.6471, 0.7471, 0.5424], ["O", 0.0777, 0.9529, 0.4479], ["O", 0.2413, 0.1252, 0.9594], ["O", 0.022, 0.051, 0.1452], ["Ca", 0.0335, 0.8596, 0.0697], ["Ca", 0.6238, 0.7481, 0.9223], ["Y", 0.0827, 0.3163, 0.5225], ["Ca", 0.3265, 0.9578, 0.0564], ["O", 0.8745, 0.7725, 0.9664], ["Ca", 0.6054, 0.9446, 0.0966], ["O", 0.1303, 0.6125, 0.3543], ["Y", 0.6319, 0.9279, 0.5829], ["O", 0.2821, 0.045, 0.2153], ["O", 0.7799, 0.5946, 0.2373], ["O", 0.738, 0.5721, 0.9923], ["Y", 0.0787, 0.8637, 0.7702], ["Ca", 0.7262, 0.6448, 0.4081], ["O", 0.0229, 0.9609, 0.91], ["Ca", 0.8499, 0.7783, 0.6146], ["O", 0.4107, 0.2355, 0.2247], ["O", 0.1232, 0.8501, 0.2581]]}, "structure_after_r2scan": {"lattice_angstrom": [[12.146, -0.137, 0.029], [-0.137, 12.046, 0.09], [0.029, 0.09, 12.358]], "sites_fractional": [["O", 0.9787, 0.7022, 0.7392], ["O", 0.4822, 0.1033, 0.9763], ["O", 0.0664, 0.446, 0.6479], ["Y", 0.3202, 0.7918, 0.6593], ["O", 0.3665, 0.6177, 0.0989], ["O", 0.3589, 0.2504, 0.7377], ["Y", 0.7991, 0.7422, 0.13], ["Y", 0.3854, 0.245, 0.9145], ["Ca", 0.1211, 0.5941, 0.743], ["O", 0.6708, 0.9404, 0.9104], ["Ca", 0.398, 0.4279, 0.6368], ["O", 0.7908, 0.9504, 0.5037], ["O", 0.8561, 0.1559, 0.3655], ["Y", 0.8349, 0.3337, 0.4053], ["Y", 0.1313, 0.0284, 0.2843], ["O", 0.2355, 0.3958, 0.4833], ["Ca", 0.2366, 0.2105, 0.134], ["Y", 0.9484, 0.3652, 0.7574], ["O", 0.2166, 0.7972, 0.0423], ["O", 0.4716, 0.3399, 0.4924], ["Ca", 0.2271, 0.027, 0.5374], ["Ca", 0.0317, 0.5812, 0.5119], ["Ca", 0.4785, 0.7692, 0.4518], ["Y", 0.1956, 0.6882, 0.1877], ["O", 0.5786, 0.0699, 0.6816], ["O", 0.8527, 0.3678, 0.221], ["Ca", 0.1559, 0.4315, 0.3015], ["O", 0.5495, 0.636, 0.3464], ["O", 0.4969, 0.8408, 0.7019], ["O", 0.2238, 0.9546, 0.7057], ["Ca", 0.5541, 0.2238, 0.1225], ["O", 0.7325, 0.7144, 0.7705], ["O", 0.707, 0.4523, 0.4498], ["O", 0.6219, 0.7653, 0.106], ["Y", 0.5232, 0.9854, 0.835], ["O", 0.5144, 0.3562, 0.9879], ["Ca", 0.8415, 0.9108, 0.855], ["O", 0.4975, 0.6316, 0.8626], ["O", 0.1777, 0.6918, 0.5738], ["Ca", 0.9593, 0.5582, 0.2609], ["O", 0.4119, 0.6337, 0.5841], ["O", 0.9359, 0.9283, 0.693], ["O", 0.2817, 0.3648, 0.013], ["Y", 0.5434, 0.4574, 0.3683], ["Ca", 0.4651, 0.1787, 0.5966], ["Ca", 0.3, 0.5731, 0.4428], ["Ca", 0.6105, 0.4755, 0.876], ["O", 0.1161, 0.5199, 0.1471], ["O", 0.2325, 0.7266, 0.8051], ["O", 0.1523, 0.2335, 0.3086], ["Y", 0.4084, 0.4368, 0.1235], ["O", 0.5668, 0.9516, 0.4246], ["Ca", 0.7111, 0.401, 0.63], ["Y", 0.4452, 0.0263, 0.3093], ["O", 0.0592, 0.2743, 0.0753], ["O", 0.0149, 0.4979, 0.8742], ["Y", 0.3494, 0.713, 0.9391], ["Y", 0.1888, 0.7932, 0.4206], ["O", 0.9945, 0.4186, 0.3993], ["O", 0.5791, 0.4094, 0.2038], ["Y", 0.8619, 0.6176, 0.8605], ["Y", 0.0575, 0.1238, 0.9733], ["Ca", 0.1872, 0.146, 0.7547], ["Ca", 0.9452, 0.0479, 0.5516], ["O", 0.3267, 0.874, 0.4977], ["O", 0.3603, 0.459, 0.3016], ["O", 0.9027, 0.6933, 0.457], ["O", 0.5624, 0.4727, 0.6977], ["O", 0.3292, 0.7219, 0.3219], ["Y", 0.3317, 0.2804, 0.3777], ["O", 0.3673, 0.1214, 0.4513], ["Ca", 0.9492, 0.8273, 0.3357], ["Y", 0.7338, 0.0136, 0.3425], ["O", 0.4466, 0.8611, 0.9498], ["O", 0.8, 0.8853, 0.2454], ["Y", 0.4763, 0.7194, 0.2028], ["O", 0.9744, 0.7217, 0.1815], ["O", 0.8804, 0.3082, 0.5843], ["O", 0.7932, 0.4509, 0.7842], ["Y", 0.1115, 0.4239, 0.0045], ["Y", 0.7333, 0.4664, 0.1391], ["O", 0.604, 0.0819, 0.2278], ["O", 0.4508, 0.8952, 0.1919], ["Ca", 0.9659, 0.221, 0.22], ["O", 0.1081, 0.1556, 0.592], ["Y", 0.5658, 0.6618, 0.6898], ["O", 0.0387, 0.2321, 0.8334], ["O", 0.6502, 0.7448, 0.5485], ["O", 0.0797, 0.9502, 0.4447], ["O", 0.2365, 0.1271, 0.9568], ["O", 0.0312, 0.0518, 0.1434], ["Ca", 0.0392, 0.8596, 0.0697], ["Ca", 0.6286, 0.7473, 0.9272], ["Y", 0.0779, 0.3171, 0.5289], ["Ca", 0.3263, 0.9606, 0.0562], ["O", 0.8711, 0.7715, 0.9691], ["Ca", 0.5933, 0.9499, 0.086], ["O", 0.1304, 0.6154, 0.3567], ["Y", 0.6309, 0.9284, 0.584], ["O", 0.2877, 0.0496, 0.2147], ["O", 0.7788, 0.5976, 0.2389], ["O", 0.735, 0.5684, 0.9929], ["Y", 0.0803, 0.8607, 0.7725], ["Ca", 0.7287, 0.6477, 0.4102], ["O", 0.024, 0.9581, 0.9086], ["Ca", 0.8495, 0.7766, 0.6176], ["O", 0.3977, 0.2589, 0.2066], ["O", 0.1325, 0.8506, 0.2573]]}, "run_times": ["r²SCAN and HSE06 on the channel's crystal in our DFT code (4 atoms): 11 s on 16 vCPUs (Intel Xeon).", "melt, quench and vibrations of the glass with PET-MAD, 6 runs (108 atoms): 1,524 to 2,472 s each on 4 vCPUs (AMD EPYC).", "r²SCAN relaxation of the glass in our DFT code, 6 runs (108 atoms): 68 to 1,044 s each on 16 vCPUs (AMD EPYC, Intel Xeon).", "levels of the glass in our DFT code, once with HSE06 and twice with dielectric-dependent PBE0, 6 runs (108 atoms): 237 to 652 s each on 16 vCPUs (AMD EPYC, Intel Xeon).", "melt and quench of the insulator on the channel with PET-MAD, 10 runs (285 atoms): 1,079 to 2,873 s each on 16 vCPUs (AMD EPYC, Intel Xeon).", "r²SCAN relaxation of the stack in our DFT code, 10 runs (375 atoms): 447 to 1,017 s each on 16 vCPUs (AMD EPYC, Intel Xeon)."]}